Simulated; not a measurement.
{"formula": "AgMn(SeO4)2", "space_group": "P-1", "property": "relaxed structure and formation energy", "method": {"name": "r²SCAN", "program": "dft", "known_error": "On oxides and halides in our tests, it missed measured formation enthalpies by 0.07 eV per atom and volumes by 1% on average. Its competing phases and elements may have used any of our builds. Put on one zero, their energies agreed within 0.13 meV per atom in nine of ten, but about one magnetic run in fifty ended in another state."}, "notes": ["A learned potential took the relaxation's first steps, and DFT finished it. No distortion of lower symmetry was looked for, except any that an order of spins or orbitals brings, so the crystal may be unstable against one.", "The hull is built from a list of measured and predicted phases of these elements, in the same method. Most of those were relaxed by a learned potential and then loosely by DFT, which in a few left the potential's cell as it was.", "In our tests the cohesive energies of 22 transition metals missed by 0.4 eV per atom on average, and a compound carries its elements' errors in proportion.", "A label such as O1 counts that element's sites, in the structure's order.", "Our list of phases has no other structure of this formula, so none was compared.", "Its gap is called direct or indirect in the zone of the magnetic cell, which is twice as large as the crystal's primitive cell and folds its bands.", "r²SCAN can choose the wrong magnetic order, or give one to a crystal that really has none."], "caution": "Some of these results are doubtful; see the notes after them.", "structure": {"cell": {"a": 4.806, "b": 4.879, "c": 7.811, "alpha": 75.79, "beta": 73.01, "gamma": 62.22}, "sites": [["Ag", "1a", 0, 0, 0], ["Mn", "1h", 0.5, 0.5, 0.5], ["Se", "2i", 0.2299, 0.2437, 0.2639], ["O", "2i", 0.1191, 0.4701, 0.6538], ["O", "2i", 0.2207, 0.9021, 0.3282], ["O", "2i", 0.3061, 0.3191, 0.0458], ["O", "2i", 0.4782, 0.7564, 0.6601]], "relaxed_in": "r²SCAN", "before_relaxation": {"source": "a calculated one from the Alexandria database", "space_group": "R-3", "cell": {"a": 4.978, "c": 23.447}, "sites": [["Ag", "3a", 0, 0, 0], ["Mn", "3b", 0, 0, 0.5], ["Se", "6c", 0, 0, 0.2432], ["O", "6c", 0, 0, 0.3138], ["O", "18f", 0.0066, 0.3527, 0.8864]]}}, "values": {"formation_energy_eV_per_atom": -0.865, "energy_above_hull_meV_per_atom": 94, "cohesive_energy_eV_per_atom": 3.69, "band_gap_eV": 1.16, "gap_is_direct": false, "least_direct_gap_eV": 1.2, "density_g_per_cm3": 4.85, "volume_Å3_per_atom": 12.81, "magnetic_order": "antiferromagnetic", "kind_of_order_is_decided_in_this_method": true, "net_moment_μB_per_formula_unit": 0.0, "dimensions_of_bonding": 3, "is_polar": false, "nearest_neighbours_Å": {"Se–O": 1.62, "Mn–O": 1.92, "Ag–O": 2.73}, "neighbours": {"Ag": "12 O at 2.73 to 3.19 Å [AgO₁₂ cuboctahedron]", "Mn": "6 O (2 at 1.92, 2 at 1.93 and 2 at 2.18 Å) [MnO₆ octahedron, uneven bonds, angles 87 to 93°]", "Se": "4 O (1 at 1.62, 1 at 1.64 and 2 at 1.67 Å) [SeO₄ tetrahedron]", "O1 and O4": "1 Se at 1.67 Å, 1 Mn at 1.92 to 1.93 Å (Se–O–Mn 129 to 130°) and 1 Ag at 3.03 to 3.19 Å", "O2": "1 Se at 1.64 Å, 1 Mn at 2.18 Å (Se–O–Mn 130°) and 1 Ag at 2.91 Å", "O3": "1 Se at 1.62 Å and 3 Ag (1 at 2.73, 1 at 2.90 and 1 at 2.91 Å)"}, "shortest_distances_of_other_pairs_Å": {"Ag–Se": 3.26}, "lowest_mixture_of_other_formulas": [{"formula": "Mn(SeO3)2", "space_group": "P2_1/c", "share_of_atoms": 0.562, "formation_energy_eV_per_atom": -1.199, "structure_is_from": "the Materials Project"}, {"formula": "Ag2SeO4", "space_group": "Fddd", "share_of_atoms": 0.292, "formation_energy_eV_per_atom": -0.54, "structure_is_from": "the Materials Project"}, {"formula": "O2", "space_group": "C2/m", "share_of_atoms": 0.083, "formation_energy_eV_per_atom": -0.028, "structure_is_from": "the Materials Project"}, {"formula": "MnO2", "space_group": "P4_2/mnm", "share_of_atoms": 0.062, "formation_energy_eV_per_atom": -2.008, "structure_is_from": "the Materials Project"}], "energy_above_that_mixture_meV_per_atom": 94}, "notes_on_the_results": {"notes": ["The crystal's relaxation began in space group R-3 with 12 atoms in the primitive cell, and didn't keep that symmetry.", "Through its 12 O, Ag shares edges with 6 Ag and 6 Se, and corners with 6 Mn. Through its 6 O, Mn shares corners with 6 Ag and 6 Se. Through its 4 O, Se shares edges with 3 Ag, and corners with 3 Mn.", "The formation energy is relative to fcc Ag, antiferromagnetic δ-Mn (lower in r²SCAN than its usual form), trigonal Se and O₂ molecules.", "Without a U, the gap in r²SCAN of a compound with moments on an open d shell can be several times too narrow."]}, "run_times": {"relaxation_and_ground_state": ["The learned potential PET-OMat, first guess at the structure, which DFT may not use (12 atoms): 9 s on 4 vCPUs (Intel Xeon).", "r²SCAN single point, 3 runs (12 atoms, spin-polarised): from 11 s (64 k-points) to 14 s (196 k-points, light settings) on 4 vCPUs (AMD EPYC), summing to 39 s.", "r²SCAN single point, 11 runs (spin-polarised): from 7 s (12 atoms, 256 k-points, light settings) to 31 s (24 atoms, 128 k-points, light settings) on 16 vCPUs (AMD EPYC), summing to 3.1 min.", "r²SCAN relaxation, 6 runs (spin-polarised): from 14 s (12 atoms, 648 k-points, 2 steps) to 62 s (24 atoms, 72 k-points, 19 steps) on 16 vCPUs (AMD EPYC), summing to 3.8 min.", "r²SCAN single point with band energies, 3 runs (24 atoms, 128 k-points, spin-polarised): from 20 s (bands at 45 k-points) to 44 s (bands at 146 k-points) on 16 vCPUs (AMD EPYC), summing to 87 s.", "Together these used 2.3 vCPU-hours."]}}